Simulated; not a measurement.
{"property": "migration barrier of a dopant or an impurity", "host": "Y3Al5O12", "host_structure": "garnet", "guest": "Br", "defect": "interstitial Br", "charge": 1, "unpaired_electrons": 0, "choice_of_charge": "A rough first look in r²SCAN tried the charges +1 and −1. This one was taken as the lowest of those over part of the gap. It needn't be the stable one at a given Fermi level.", "definition": "The highest point of the lowest path that was found on which the guest can travel without end in at least one direction, counted from the defect's lowest form (a form is a relaxed local minimum), at a fixed charge and spin. As for diffusion in equilibrium, the path needn't pass through that form, though a guest that starts there has to get out of it first. The guest may take a host atom's site while that atom stays beside it (within 3.3 Å for the lowest form, unless the path has a lower one, and about 4.7 Å on the way, or 0.3 Å more in the larger cell). It leaves out the energy to form the defect, and any trapping at others.", "method": "Plane-wave PAW DFT in our DFT code, on the host's r²SCAN lattice, with the supercell fixed and all atoms free. Forms were relaxed from many starts and joined by climbing-image elastic bands, in r²SCAN at 420 eV, in 80 sites with one mean-value k-point. The search then went on from its low forms and hops in 320 sites with the Γ point. In all it took 150 relaxations and 103 bands in r²SCAN. r²SCAN's barrier is from single points on the deciding structures, at 520 eV with one mean-value k-point. HSE06's adds to each of those the change from r²SCAN to HSE06 in the 80-site cell, where both relaxed the forms and the bands. HSE06 had no search of its own. The barrier has no spin polarisation. Single points at 420 eV, with the searches' k-points, then tested the lowest form and the highest saddle against r²SCAN's triplet and, if that lay under 2.5 eV above, against a start with opposite spins. Warnings about magnetism can come from those. A charged cell has a uniform background, and no correction, which would nearly cancel in a barrier. There is no zero-point, thermal, spin–orbit or added dispersion term.", "known_errors": "Against measured barriers of interstitials, r²SCAN missed 13 in covalent semiconductors, mostly silicon, by 0.11 eV on average (at worst 0.75 too low); 5 of H, Li and He in TiO₂, SnO₂ and In₂O₃ by 0.42 eV on average (at worst 1.15 too low); and 10 loosely measured ones, most in nitrides, by 0.43 eV on average (at worst 1.15 too low). HSE06 did about as well. None was of a halogen or in HfO₂, ZrO₂ or Al₂O₃, and a measured barrier can include trapping or be along a harder direction. The search can miss a lower form or path. A second one, with other random starts and twice the effort, moved 3 of 97 barriers by over 0.1 eV. VASP, on the same structures, came within 0.02 eV of 18 r²SCAN barriers of closed-shell defects in hosts with a gap, on average, and 0.11 at worst.", "migration_barrier_eV": {"r2SCAN": 1.01, "HSE06": 1.05}, "r2SCAN_barrier_is_for_travel": "in all three dimensions", "directions": {"about": "These are r²SCAN's as relaxed, and those by extent count from form A. Directions and planes are in the conventional cell, and stand for their equivalents, which together may span more dimensions than one path does. All but the lowest had a lighter search, and so are upper bounds.", "r2SCAN_barriers_by_extent_of_travel_eV": {"in all three dimensions": 1.01}, "if_it_never_rests_on_a_host_site": {"r2SCAN_barrier_eV": 1.0, "from_a_form_whose_r2SCAN_energy_is_eV": 0.02, "which_is": "Br between the sites, with a displaced Al atom 2.3 Å from it. Nearest to the guest are 1 O at 1.85 Å and 1 O at 2.06 Å."}}, "path": {"about": "Structures and energies here are r²SCAN's as relaxed, before the final single points, and energies count from form A. A letter stands for all of a form's copies by symmetry, and a hop may be taken either way. Up to five of the lowest forms are listed, with those on the path. Other atoms than those named may lie well off their sites.", "forms": {"A": {"r2SCAN_energy_eV": 0.0, "is": "Br 0.4 Å from a site of O, with a displaced O atom 2.7 Å from it. Nearest to the guest are 2 Al at 2.42 to 2.53 Å, 2 Y at 2.72 to 2.77 Å and at least 8 O at 2.72 to 2.93 Å."}, "B": {"r2SCAN_energy_eV": 0.02, "is": "Br between the sites, with a displaced Al atom 2.3 Å from it. Nearest to the guest are 1 O at 1.85 Å and 1 O at 2.06 Å."}, "C": {"r2SCAN_energy_eV": 0.07, "is": "Br 0.4 Å from a site of O, with a displaced O atom 2.7 Å from it. Nearest to the guest are 2 Al at 2.30 to 2.41 Å, 4 O at 2.72 to 2.87 Å and 2 Y at 2.73 to 2.76 Å."}, "D": {"r2SCAN_energy_eV": 0.11, "is": "Br 0.9 Å from a site of Al, with a displaced Al atom 2.5 Å from it. Nearest to the guest are 2 O at 1.89 to 1.96 Å."}, "E": {"r2SCAN_energy_eV": 0.28, "is": "Br 0.3 Å from a site of O, with a displaced O atom 3.0 Å from it. Nearest to the guest are 2 Al at 2.31 to 2.41 Å, 2 Y at 2.73 to 2.76 Å and 3 O at 2.75 to 2.85 Å."}, "F": {"r2SCAN_energy_eV": 0.44, "is": "Br between the sites, with a displaced Al atom 2.3 Å from it. Nearest to the guest are 2 O at 1.85 to 2.02 Å."}, "G": {"r2SCAN_energy_eV": 0.56, "is": "Br between the sites. Nearest to the guest are 2 O at 1.92 Å."}, "H": {"r2SCAN_energy_eV": 0.57, "is": "Br between the sites. Nearest to the guest are 1 O at 1.76 Å."}}, "hops": [{"hop": 1, "between": ["H", "B"], "largest_moves": "O by 0.9 Å and Br by 0.7 Å", "r2SCAN_energies_along_it_eV": [0.57, 0.52, 0.32, 0.1, 0.02]}, {"hop": 2, "between": ["H", "G"], "largest_moves": "Al by 0.9 Å and Br by 0.6 Å", "r2SCAN_energies_along_it_eV": [0.57, 0.63, 0.73, 0.62, 0.56]}, {"hop": 3, "between": ["B", "F"], "largest_moves": "Br by 1.3 Å and Al by 1.0 Å", "r2SCAN_energies_along_it_eV": [0.02, 0.29, 1.01, 0.7, 0.57, 0.44], "is_the_highest": true}, {"hop": 4, "between": ["F", "D"], "largest_moves": "O by 0.9 Å", "r2SCAN_energies_along_it_eV": [0.44, 0.58, 0.76, 0.78, 0.43, 0.11]}, {"hop": 5, "between": ["B", "D"], "largest_moves": "O by 0.9 Å and Al by 0.7 Å", "r2SCAN_energies_along_it_eV": [0.02, 0.23, 0.55, 0.35, 0.11]}], "a_sequence_of_hops_that_repeats": [1, 2, 2, 1, 3, 4, 5, 3, 4, 5], "at_the_highest_saddle": "Nearest to the guest are 1 O at 1.78 Å.", "r2SCAN_top_of_the_lowest_path_found_that_passes_through_A_as_relaxed_eV": 1.66}, "r2SCAN_as_relaxed_by_sites_in_the_supercell_eV": {"80": 1.03, "320": 1.01, "80, for the larger cell's form and saddle": 0.95}, "structures": {"about": "The cells are the host's r²SCAN ones. The atoms are those within 4.5 Å of the guest, in Å from it, as r²SCAN relaxed them. The saddle needn't lie beside the lowest form.", "space_group": "Ia-3d (230)", "conventional_cell_ang": [[12.009, 0.0, 0.0], [0.0, 12.009, 0.0], [0.0, 0.0, 12.009]], "supercell_ang": [[12.009, 12.009, 0.0], [12.009, -12.009, 0.0], [-12.009, 0.0, -12.009]], "lowest_form": ["Br 0.00 0.00 0.00", "Al -2.18 0.83 -0.67", "Al 1.73 -0.93 -1.60", "Y 1.18 2.36 -0.65", "O 2.35 -1.38 -0.01", "Y -0.46 0.86 2.59", "O -0.79 -1.69 2.11", "O 0.42 -2.00 -1.98", "O -2.66 -1.03 -0.25", "O 1.57 -2.34 0.71", "O 2.42 0.65 -1.50", "O -1.65 0.18 -2.42", "O -2.32 1.36 1.18", "O 1.41 2.02 1.79", "O -1.39 2.53 -0.98", "Al -1.97 -2.23 0.90", "O 1.42 -0.45 2.96", "Al 1.00 -2.29 2.52", "Al 2.55 0.78 2.35", "Y -1.99 -2.24 -2.12", "O -1.35 -3.44 -0.25", "O 0.65 2.05 -3.03", "Al -0.46 0.80 -3.60", "O 3.75 0.31 1.15", "Y 1.00 -3.84 -0.72", "O -3.85 1.16 -1.25", "O 0.45 4.16 0.59", "O 0.73 -0.42 -4.14", "Al -3.47 0.77 2.39", "O -0.74 3.18 2.77", "Al 4.15 0.85 -0.66", "O -2.35 0.18 3.64", "Y -1.95 3.77 0.88", "O 3.48 2.62 -0.27", "O 2.78 -1.59 -2.99"], "highest_saddle": ["Br 0.00 0.00 0.00", "O 0.52 -1.58 0.63", "O -1.71 1.46 -0.54", "Al -1.14 0.57 -2.02", "O 0.45 1.41 -2.02", "O 2.36 1.05 0.87", "O 0.06 0.32 2.77", "Al -0.34 -1.58 2.31", "O -1.14 -1.14 -2.35", "Al 1.15 1.57 2.09", "O -2.12 -0.84 1.73", "Y -0.39 -2.90 -1.03", "O 0.00 2.78 1.46", "Y -1.85 1.57 2.07", "Y 2.79 -1.49 0.60", "Y -0.35 3.19 -0.96", "Al 2.79 1.64 -0.92", "O 3.18 -0.16 -1.30", "O 2.03 -2.61 -1.34", "Al -3.33 -1.39 0.54", "O 1.47 -2.15 2.65", "O -0.78 -3.27 1.61", "Al 2.59 -1.37 -2.46", "O -2.75 -2.63 -0.57", "O 2.02 3.34 -0.60", "O 1.37 -0.82 -3.62", "O -3.91 -0.17 -0.64", "Al -3.47 1.72 -0.90", "O -2.76 1.02 -2.83", "Al -0.40 -1.46 -4.05", "O -3.76 2.22 0.86", "O -1.02 -1.81 3.97"]}, "warnings_in_any_run_including_those_set_aside": {"cutoff_below_recommended": "The cutoff of 420 eV is below the recommended 500 eV.", "changed_orbitals": "An atom's p, d or f electrons moved to other orbitals or atoms between two SCF runs.", "neb_end_point": "The last end point is at least 0.499 eV higher than another geometry on the same side of the energy maximum, so the barrier from this end point is underestimated.", "barrier_in_doubt": "The path is highest at an end point, so it has no barrier, to the accuracy of force_tolerance.", "lost_moment": "An atom or the cell lost its initial magnetic moment."}, "run_times": ["a first look at one charge, with several r²SCAN relaxations side by side, in our DFT code (81 atoms): 128 s on 16 vCPUs (AMD EPYC).", "a stretch of the search, which is many r²SCAN relaxations and elastic bands, in our DFT code, 2 runs (81 to 321 atoms): 4,802 to 6,263 s each on 16 vCPUs (AMD EPYC).", "r²SCAN single point, in our DFT code, 2 runs (81 atoms): 9 to 18 s each on 16 vCPUs (AMD EPYC).", "r²SCAN single point, at the higher cutoff and on the finer mesh, in our DFT code, 4 runs (321 atoms): 86 to 94 s each on 16 vCPUs (AMD EPYC).", "relaxations in r²SCAN and then in HSE06, in our DFT code, 3 runs (81 atoms): 62 to 67 s each on 16 vCPUs (AMD EPYC).", "elastic bands in r²SCAN and then in HSE06, with their ends' relaxations, in our DFT code (81 atoms): 263 s on 16 vCPUs (AMD EPYC).", "HSE06 single point, in our DFT code (81 atoms): 47 s on 16 vCPUs (AMD EPYC).", "r²SCAN single points that test a closed shell against spin-polarised states, in our DFT code, 3 runs (81 to 321 atoms): 41 to 190 s each on 16 vCPUs (AMD EPYC)."]}